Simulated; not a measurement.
{"formula": "La5Sn3", "space_group": "P6_3/mcm", "property": "electric field gradients and quadrupole couplings", "method": {"name": "r²SCAN", "program": "dft", "known_error": "In our tests on 74 crystals, none a known magnet or with a U, 83 quadrupole couplings lay typically 10% from the measured ones, but small ones can be far off, and in four salts with nearly degenerate d orbitals Fe's Mössbauer splittings were mostly 1.6 to 3 times too large."}, "notes": ["The gradients are for atoms at rest. Vzz is the tensor's principal value of largest size. A coupling is the size of eQVzz/h, for the isotope's tabulated quadrupole moment Q (Stone, IAEA, INDC(NDS)-0833, 2021). A site's number counts its element's sites in the structure's order.", "Spin–orbit coupling is left out, which can move the gradients at and beside Sn. In our tests it moved some heavy elements' by next to nothing, and Bi's in Bi₂Se₃ by over half.", "The gradients are those of the magnetic state, whose order, uneven filling of the orbitals or slight distortion can give a site a gradient or an asymmetry that the structure's symmetry forbids. Where it makes a site's atoms differ, the largest is given. An NQR line leaves out the hyperfine field of that order, which would split it.", "The remaining notes are on the crystal's structure and ground state.", "r²SCAN can give a metal moments that are too large, or that the real one lacks, and can choose the wrong order."], "caution": "Some of these results are doubtful; see the notes after them.", "values": {"sites": {"La1": {"Vzz_1e21_V_per_m2": 8.31, "asymmetry": 0.0, "Vzz_axis": "along c (towards a neighbouring La)", "isotope": "139La", "quadrupole_coupling_size_MHz": 41.4, "highest_NQR_line_MHz": 8.87}, "La2": {"Vzz_1e21_V_per_m2": -10.3, "asymmetry": 0.51, "Vzz_axis": "at right angles to c (towards a neighbouring Sn)", "isotope": "139La", "quadrupole_coupling_size_MHz": 51.5, "highest_NQR_line_MHz": 10.7}, "Sn": {"Vzz_1e21_V_per_m2": 8.42, "asymmetry": 0.31}}}, "structure": {"cell": {"a": 9.624, "c": 6.936}, "sites": [["La", "4d", "1/3", "2/3", 0], ["La", "6g", 0.2619, 0, 0.25], ["Sn", "6g", 0.6167, 0, 0.25]], "relaxed_in": "r²SCAN", "starting_structure": "a calculated one from the Materials Project"}, "ground_state": {"method": "r²SCAN", "program": "dft", "energy_above_hull_meV_per_atom": 0, "magnetic_order": "ferromagnetic"}, "notes_on_the_results": {"notes": ["At Sn, a coarser mesh of k-points may change the gradient by up to a quarter, or by 0.04 × 10²¹ V/m² where it is small."]}, "run_times": {"this_property": ["r²SCAN single point with electric field gradients, 2 runs (16 atoms, spin-polarised): 40 s (175 k-points) and 61 s (441 k-points) on 16 vCPUs (AMD EPYC)."]}}